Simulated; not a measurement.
{"formula": "K2NpTe3", "space_group": "C2/m", "property": "electric field gradients and quadrupole couplings", "method": {"name": "r²SCAN+rVV10", "program": "dft", "known_error": "In our tests on 74 crystals, none a known magnet or with a U, 83 quadrupole couplings lay typically 10% from the measured ones, but small ones can be far off, and in four salts with nearly degenerate d orbitals Fe's Mössbauer splittings were mostly 1.6 to 3 times too large."}, "notes": ["The gradients are for atoms at rest. Vzz is the tensor's principal value of largest size. A coupling is the size of eQVzz/h, for the isotope's tabulated quadrupole moment Q (Stone, IAEA, INDC(NDS)-0833, 2021). A site's number counts its element's sites in the structure's order.", "Spin–orbit coupling is left out, which can move the gradients at and beside Np and Te. In our tests it moved some heavy elements' by next to nothing, and Bi's in Bi₂Se₃ by over half.", "The gradients are those of the magnetic state, whose order, uneven filling of the orbitals or slight distortion can give a site a gradient or an asymmetry that the structure's symmetry forbids. Where it makes a site's atoms differ, the largest is given. An NQR line leaves out the hyperfine field of that order, which would split it.", "The remaining notes are on the crystal's structure and ground state.", "A partly filled 5f shell has several states in r²SCAN, and a calculation can end in one that is up to 0.1 eV per atom above the lowest, with another gap and another ranking of the magnetic orders.", "The ground state's moments on neptunium are the spins alone, without the orbital moments that spin–orbit coupling brings. The real moments on neptunium, and their order, may be quite different, or they may vanish.", "With moments on an open 5f shell, the gap in r²SCAN+rVV10 was typically one to two thirds of HSE06's in our tests, both without spin–orbit coupling, which may narrow them.", "With spin–orbit coupling a gap in r²SCAN+rVV10 is usually too narrow, so it needn't be nearer the real one than the gap without.", "r²SCAN+rVV10 can choose the wrong magnetic order, or give one to a crystal that really has none."], "caution": "Some of these results are doubtful; see the notes after them.", "values": {"sites": {"K1": {"Vzz_1e21_V_per_m2": -1.93, "asymmetry": 0.17, "Vzz_axis": "towards a neighbouring Te", "isotope": "39K", "quadrupole_coupling_size_MHz": 2.82, "highest_NQR_line_MHz": 1.42}, "K2": {"Vzz_1e21_V_per_m2": 0.84, "asymmetry": 0.19, "Vzz_axis": "at 64° to its shortest bond (to Te)", "isotope": "39K", "quadrupole_coupling_size_MHz": 1.23, "highest_NQR_line_MHz": 0.618}, "K3": {"Vzz_1e21_V_per_m2": -1.12, "asymmetry": 0.8, "Vzz_axis": "at 42° to its shortest bond (to Te)", "isotope": "39K", "quadrupole_coupling_size_MHz": 1.63, "highest_NQR_line_MHz": 0.9}, "Np": {"Vzz_1e21_V_per_m2": null}, "Te1": {"Vzz_1e21_V_per_m2": -7.36, "asymmetry": 0.51}, "Te2": {"Vzz_1e21_V_per_m2": -6.75, "asymmetry": 0.5}}}, "structure": {"cell": {"a": 8.027, "b": 13.904, "c": 8.461, "beta": 108.58}, "sites": [["K", "2a", 0, 0, 0], ["K", "2d", 0, 0.5, 0.5], ["K", "4g", 0, 0.3464, 0], ["Np", "4h", 0, 0.168, 0.5], ["Te", "4i", 0.2055, 0, 0.7115], ["Te", "8j", 0.2428, 0.1837, 0.2833]], "relaxed_in": "r²SCAN+rVV10", "starting_structure": "a calculated one from the Alexandria database"}, "ground_state": {"method": "r²SCAN+rVV10", "program": "dft", "energy_above_hull_meV_per_atom": 0, "magnetic_order": "antiferromagnetic"}, "notes_on_the_results": {"notes": ["In 10²¹ V/m², Vzz comes out as −0.91 (asymmetry 0.39) at Np. That isn't given as a value, since the f shell may be partly filled, and this calculation can't be relied on for which of its orbitals are filled.", "Where the asymmetry is near 1, Vzz's sign and axis say little."]}, "run_times": {"this_property": ["r²SCAN+rVV10 single point with electric field gradients (12 atoms, 100 k-points, spin-polarised): 6.5 min on 16 vCPUs (Intel Xeon)."]}}